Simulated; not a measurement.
{"formula": "C22H32N2O5", "space_group": "P1", "property": "spin–orbit splittings at the band edges", "method": {"name": "r²SCAN with spin–orbit coupling", "program": "dft", "known_error": "In our tests on 11 semiconductors with no atom heavier than tellurium, r²SCAN's split-off energies were typically 5% under the measured ones (in Carrier and Wei, arXiv:cond-mat/0403409), while its gaps are usually too narrow, and its spin splittings have had only one test against measurement (Sakano et al., arXiv:1205.3005)."}, "notes": ["The bands, and so the gap, were made self-consistent with spin–orbit coupling, with no atom moved.", "Coordinates of k are in the reciprocal axes of the conventional cell.", "The remaining notes are on the crystal's structure and ground state.", "In a crystal of molecules, the gap in r²SCAN+rVV10 was typically 35 to 45% narrower than by G₀W₀ in our tests."], "values": {"r²SCAN_gap_without_the_coupling_eV": 4.51, "r²SCAN_gap_with_the_coupling_eV": 4.51, "valence_top_at": "zone-boundary point k = (0.5, 0, −0.5)", "conduction_bottom_at": "zone-boundary point k = (0, 0, 0.5)", "valence_spin_splitting_meV": 0, "valence_spin_splitting_coefficient_α_eV_Å": "under 0.05", "conduction_spin_splitting_meV": 0, "conduction_spin_splitting_coefficient_α_eV_Å": "under 0.05"}, "structure": {"cell": {"a": 4.985, "b": 10.019, "c": 10.757, "alpha": 92.17, "beta": 95.56, "gamma": 102.3}, "sites": [["C", "1a", 0, 0, 0], ["C", "1a", 0.0126, 0.4412, 0.2967], ["C", "1a", 0.04, 0.5845, 0.9263], ["C", "1a", 0.0541, 0.5915, 0.7853], ["C", "1a", 0.0815, 0.7386, 0.7434], ["C", "1a", 0.0798, 0.8218, 0.3619], ["C", "1a", 0.135, 0.6915, 0.364], ["C", "1a", 0.163, 0.3661, 0.9645], ["C", "1a", 0.2146, 0.131, 0.9906], ["C", "1a", 0.3598, 0.1205, 0.8737], ["C", "1a", 0.4078, 0.1632, 0.1115], ["C", "1a", 0.6106, 0.1909, 0.4926], ["C", "1a", 0.6772, 0.0659, 0.5542], ["C", "1a", 0.6809, 0.6081, 0.6221], ["C", "1a", 0.691, 0.7381, 0.2078], ["C", "1a", 0.7452, 0.6079, 0.21], ["C", "1a", 0.7872, 0.5076, 0.7105], ["C", "1a", 0.7879, 0.7465, 0.6938], ["C", "1a", 0.8193, 0.2451, 0.4014], ["C", "1a", 0.8278, 0.3835, 0.6369], ["C", "1a", 0.8574, 0.8453, 0.2841], ["C", "1a", 0.9674, 0.5835, 0.2886], ["H", "1a", 0.1021, 0.9158, 0.0196], ["H", "1a", 0.1744, 0.8154, 0.8189], ["H", "1a", 0.2143, 0.4388, 0.3453], ["H", "1a", 0.2092, 0.9054, 0.4213], ["H", "1a", 0.2097, 0.1081, 0.7907], ["H", "1a", 0.2372, 0.6378, 0.9766], ["H", "1a", 0.213, 0.7551, 0.6671], ["H", "1a", 0.2287, 0.549, 0.7626], ["H", "1a", 0.3094, 0.6732, 0.4242], ["H", "1a", 0.2902, 0.1796, 0.1892], ["H", "1a", 0.4497, 0.0303, 0.8766], ["H", "1a", 0.4084, 0.1636, 0.437], ["H", "1a", 0.4084, 0.3214, 0.5942], ["H", "1a", 0.5028, 0.0765, 0.1308], ["H", "1a", 0.5242, 0.209, 0.8651], ["H", "1a", 0.4569, 0.5794, 0.6005], ["H", "1a", 0.5724, 0.2529, 0.1059], ["H", "1a", 0.5182, 0.0257, 0.6143], ["H", "1a", 0.5166, 0.7562, 0.1474], ["H", "1a", 0.6149, 0.5246, 0.1502], ["H", "1a", 0.6297, 0.473, 0.7734], ["H", "1a", 0.687, -0.0137, 0.4839], ["H", "1a", 0.6651, 0.7553, 0.7717], ["H", "1a", 0.7735, 0.6076, 0.5339], ["H", "1a", 0.7732, 0.4002, 0.9647], ["H", "1a", 0.7801, 0.8329, 0.6358], ["H", "1a", 0.8171, 0.9474, 0.2835], ["H", "1a", 0.8763, 0.0939, 0.6111], ["H", "1a", 0.8645, 0.9738, 0.9126], ["H", "1a", 0.8764, 0.0119, 0.0761], ["H", "1a", 0.879, 0.6337, 0.956], ["H", "1a", 0.9897, 0.3869, 0.2051], ["O", "1a", 0.0449, 0.2345, 0.9779], ["O", "1a", 0.0578, 0.3625, 0.6197], ["O", "1a", 0.4095, 0.4112, 0.9563], ["O", "1a", 0.8, 0.3701, 0.3693], ["O", "1a", 0.9741, 0.181, 0.3593], ["N", "1a", 0.5948, 0.2993, 0.5832], ["N", "1a", 0.9758, 0.4448, 0.9637]], "relaxed_in": "r²SCAN+rVV10", "starting_structure": "a measured one from the Crystallography Open Database"}, "ground_state": {"method": "r²SCAN+rVV10", "program": "dft", "energy_above_hull_meV_per_atom": 123, "magnetic_order": "none"}, "notes_on_the_results": {"notes": ["Without the coupling, neither edge is a threefold level that lies clear of the other bands, so no split-off energy is given.", "Spins at the valence edge: the band's two branches lie within 1 meV of each other. Near the zone-boundary point k = (0.5, 0, −0.5) they have no splitting that is linear in k, or one with a coefficient under 0.05 eV Å.", "Spins at the conduction edge: the band's two branches lie within 1 meV of each other. Near the zone-boundary point k = (0, 0, 0.5) they have no splitting that is linear in k, or one with a coefficient under 0.05 eV Å."]}, "run_times": {"this_property": ["r²SCAN single point, 2 runs (61 atoms): 6 s (20 k-points) and 44 s (84 k-points) on 16 vCPUs.", "r²SCAN single point with band energies, 3 runs (61 atoms, 20 k-points): from 10 s (bands at 15 k-points) to 73 s (bands at 93 k-points) on 16 vCPUs, summing to 97 s.", "r²SCAN+SOC single point with band energies (61 atoms, 20 k-points, with a search for the band edges over many further k-points): 75 s on 16 vCPUs (AMD EPYC).", "Together these used 59 vCPU-minutes."]}}